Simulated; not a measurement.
{"formula": "Cs2CdBr2Cl2", "space_group": "I4/mmm", "property": "refractive index and optical absorption", "method": {"name": "r²SCAN+rVV10 by independent particles, moved to HSE06's gap, without excitons, local fields, phonons or spin–orbit coupling", "program": "dft", "known_error": "In our tests on 54 crystals with direct gaps over 1.2 eV, it missed the refractive index measured below the gap by 3% on average, while Abbe numbers were about a quarter too high, and absorption near the edge was often only half the measured."}, "notes": ["The onsets rest on HSE06's gap, which is too narrow in such halides, and leave out excitons, which lower a real edge and so take back part of that error. In our tests on five, that gap lay from 1.5 eV under the measured edge of absorption to 0.3 above it.", "The remaining notes are on the crystal's structure and ground state.", "The gap of a halide in r²SCAN+rVV10 is typically 25 to 35% too narrow, by our tests."], "caution": "Some of these results are doubtful; see the notes after them.", "structure": {"cell": {"a": 5.288, "c": 17.422}, "sites": [["Cs", "4e", 0, 0, 0.3632], ["Cd", "2a", 0, 0, 0], ["Br", "4e", 0, 0, 0.1569], ["Cl", "4c", 0, 0.5, 0]], "relaxed_in": "r²SCAN+rVV10", "starting_structure": "a calculated one, made by putting other elements into a structure from the Materials Project or the Crystallography Open Database and relaxing it with the learned potential PET-OMat"}, "values": {"refractive_index_at_long_wavelengths": 1.75, "electronic_permittivity": 3.06, "refractive_index_at_589_nm": 1.78, "refractive_index_at_589_nm_by_polarisation": {"across c": 1.77, "along c": 1.81}, "birefringence_at_long_wavelengths": 0.032, "birefringence_at_589_nm": 0.037, "abbe_number": 32, "onset_of_direct_absorption_at_1_per_μm_eV": 4.4, "onset_above_band_gap_eV": 0.34, "onset_of_direct_absorption_at_10_per_μm_eV": 5.16, "direct_absorption_at_589_nm_per_μm": 0, "efficiency_of_an_ideal_solar_cell_0.5_μm_thick_by_direct_absorption_percent": 0.0}, "ground_state": {"method": "r²SCAN+rVV10", "program": "dft", "energy_above_hull_meV_per_atom": 0, "magnetic_order": "none"}, "notes_on_the_results": {"notes": ["Every transition is moved up by 0.70 eV, which makes the least direct gap 4.30 eV, as in HSE06. The band gap in HSE06 is 4.06 eV, and without phonons nothing is absorbed between the two.", "The transition across r²SCAN+rVV10's least direct gap, at Γ, is allowed: its Kane energy 2|p|²/m is 1.09 eV, as a mean over polarisations (1.6 across c and 0.00 along c). That is summed over the 2 transitions within about 0.03 eV of the lowest.", "Some polarisation reaches 1 per μm at 4.35 eV, and at 4.45 eV all of them do, a spread of 0.10 eV. By axis, it is first reached at 4.35 eV across c and 4.45 eV along c.", "Up to 11 eV, the mean ε₂, smoothed by 0.1 eV, has peaks of 1.2 at 5.5 eV, 4.1 at 7.5 eV and 4.4 at 9.4 eV.", "Spin–orbit coupling, which is left out, narrows the band gap by 0.09 eV, and may move the onsets by as much."]}, "run_times": {"this_property": ["HSE06 single point with band energies (7 atoms, 32 k-points, bands at 3 k-points): 9 s on 16 vCPUs (AMD EPYC).", "r²SCAN+rVV10 single point with independent-particle optics (7 atoms, 64 k-points, 76 bands, k·p interpolation between the k-points): 15 s on 4 vCPUs (AMD EPYC).", "r²SCAN+rVV10 single point with independent-particle optics (7 atoms, 64 k-points, 1 k-point for the optics, 20 empty bands): 16 s on 4 vCPUs (AMD EPYC).", "Together these used 4.5 vCPU-minutes."]}}